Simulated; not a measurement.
{"material": "amorphous SiO₂/largely crystalline HfO₂ with an oxide layer of 50% Be and 50% Ce", "family": "dipole layers between amorphous silica and largely crystalline hafnia", "design": {"dopant": "Be", "codopant": "Ce", "share": 50}, "added_cations_1e14_per_cm2": {"Be": 3.63, "Ce": 3.63}, "method": "Learned potentials made this structure. NEP89 quenched the two films, and PET-MAD relaxed them, and then, with every mass set to 25 u, melted the middle of the stack at 5000 K, held it at 3200 K for 4.5 ps, cooled it to 1400 K in 9 ps and then to 100 K, and relaxed it. r²SCAN at 500 eV (PAW, Γ point, dipole correction) then relaxed it for up to 12 steps, towards 0.12 eV/Å. Atoms tagged 0 stayed where the potentials put them, and those tagged 2 moved as one body. The undoped stacks' and crystalline oxides' values were calculated beforehand in the DFT code, with the same PAW files. A threshold shift is the vacuum step of a blank, which is the same stack with a layer of HfO₂, less this stack's.", "check_against_measurements": "This method missed its check: for six elements, differences between mean shifts were 0.32 V off, where 0.25 was allowed and predicting no change gives 0.44. That supports a large change's direction, and not its size. The other quantities are unchecked. No measured shift was compared for Be. No measured shift was compared for Ce.", "limits": "There is no silicon channel, gate metal or fixed charge, and the layer was put at the interface by hand. The potentials have no explicit long-range electrostatics. PET-MAD's energies favour large dipoles more than r²SCAN's do, so it probably exaggerates differences between layers. The slab's free faces can set its gap. The melt's height is fixed by an assumed volume for each oxide, which the added thickness mostly repeats.", "note": "This is one small glass. Its step scatters from glass to glass by 0.6 to 1.2 V, depending on the layer, so only the mean of many is a prediction. A state's shares are as the DFT code divides it among the atoms, and another division would give other shares.", "zero_of_the_shifts": "The blank only adds HfO₂ to HfO₂, which should shift nothing, yet its vacuum step lies 0.26 ± 0.05 V from that of the stack with no layer, for an unknown cause. So the zero of these shifts is unsure by about that much, and those from the blank were mostly more negative than the measured ones.", "threshold_shift_of_all_cells_V": {"mean": -0.338, "standard_error": 0.061, "cells": 125, "mean_from_the_stack_with_no_layer": -0.088}, "r2SCAN": {"vacuum_step_hafnia_less_silica_eV": -1.274, "slab_gap_eV": 1.294, "highest_filled_state_shares": {"O": 0.91, "Si": 0.02, "Hf": 0.01, "Be": 0.02, "Ce": 0.04}, "lowest_empty_state_shares": {"O": 0.03, "Si": 0.0, "Hf": 0.0, "Be": 0.0, "Ce": 0.97}, "threshold_shift_V": -0.583, "largest_force_left_eV_per_angstrom": 0.07, "dopants": {"Be": {"effective_coordination_number": 3.45, "oxygen_bond_angstrom": 1.616, "share_of_its_oxygens_on_Si": 0.42, "share_of_its_oxygens_on_Hf": 0.58}, "Ce": {"effective_coordination_number": 4.32, "oxygen_bond_angstrom": 2.193, "share_of_its_oxygens_on_Si": 0.53, "share_of_its_oxygens_on_Hf": 0.41}}, "Si_O_Si_bridges": 40, "oxygens_on_one_Si": 16, "O_O_bonds": 0}, "structure_from_the_learned_potentials": {"cell_angstrom": [10.5, 10.5, 29.0], "elements": "O O Si O Si O O O O O Si Si O O O O O O O Si O O Si O O O O O Si O O O O Si O Si O Si O O Si O O O Si O O O Si O Si Si Si Si Si O O O O O O O O O Si Si Si Si O Si O Si Hf O O O Hf Hf O O O O O O Hf Hf O O O O O O O O O O O O O O O Hf Hf O O Hf Hf O O Hf Hf O O O Hf O O Hf Hf Hf O Hf O O O O O Hf O O Hf Hf O Hf O O O O Hf Hf O O Hf Hf O Be Ce O O O Be O Be O Be O O O Ce Ce O O O Ce", "tags": "00010011011110000011101100110101000001010110010010111111110011111000000011221221212122212111122122222211211112222122112211212112221121111212111211111111111111111111", "positions_angstrom": [[3.497, 2.172, 6.396], [4.709, 10.22, 8.723], [0.591, 2.062, 8.758], [7.448, 2.581, 9.244], [2.102, 1.363, 6.406], [1.678, 7.81, 5.298], [1.204, 1.863, 10.277], [4.879, 2.486, 16.984], [9.574, 1.588, 8.414], [8.479, 0.769, 10.761], [6.889, 3.95, 9.829], [8.556, 5.802, 11.637], [5.496, 5.243, 13.234], [1.025, 2.388, 5.741], [9.637, 4.157, 6.489], [4.038, 8.484, 5.95], [7.383, 0.137, 8.365], [5.687, 0.768, 6.556], [4.357, 6.54, 11.11], [4.168, 5.729, 12.539], [9.599, 6.481, 10.597], [10.448, 8.305, 9.031], [4.826, 10.168, 10.333], [7.998, 4.503, 10.853], [1.365, 6.654, 7.679], [8.922, 6.267, 8.11], [7.878, 8.207, 9.72], [2.367, 7.676, 9.899], [2.509, 8.99, 6.056], [0.976, 10.144, 11.922], [2.26, 10.498, 5.531], [3.285, 10.486, 10.791], [4.19, 7.248, 8.327], [8.236, 1.189, 9.233], [9.948, 6.637, 5.764], [6.011, 10.142, 7.697], [7.526, 5.428, 6.069], [3.59, 6.588, 9.682], [5.747, 3.474, 6.471], [1.378, 6.834, 12.042], [4.978, 2.168, 7.011], [7.31, 6.854, 11.85], [2.222, 0.483, 14.576], [4.911, 2.234, 8.654], [9.001, 5.64, 6.618], [1.261, 5.383, 15.856], [5.216, 6.1, 6.431], [1.629, 1.094, 7.955], [2.597, 1.982, 14.002], [0.963, 3.523, 8.118], [2.682, 9.973, 15.812], [9.193, 7.328, 9.306], [1.908, 0.761, 11.321], [4.746, 3.245, 15.604], [7.022, 8.259, 11.119], [3.217, 5.054, 9.311], [6.266, 3.777, 15.2], [0.821, 1.82, 16.598], [6.573, 4.87, 8.524], [2.074, 9.091, 7.609], [7.448, 9.422, 12.171], [5.818, 0.734, 11.097], [7.421, 1.412, 13.148], [4.13, 2.252, 14.468], [7.286, 0.503, 11.852], [6.244, 4.941, 6.917], [4.938, 7.596, 6.959], [1.471, 7.997, 8.604], [6.199, 8.6, 7.231], [1.042, 6.544, 6.08], [1.518, 5.007, 5.796], [0.704, 3.779, 6.516], [9.79, 8.763, 19.501], [3.612, 8.946, 14.988], [6.324, 6.406, 21.886], [9.824, 3.883, 21.697], [4.485, 1.19, 18.461], [8.073, 5.29, 22.179], [8.069, 9.17, 23.632], [4.805, 2.77, 19.662], [6.324, 3.881, 21.695], [9.19, 7.215, 16.227], [2.823, 6.405, 21.888], [0.321, 7.47, 18.491], [4.573, 5.291, 22.178], [1.072, 0.043, 22.164], [8.076, 6.731, 23.699], [8.103, 5.106, 20.092], [9.822, 1.162, 21.878], [3.215, 0.226, 17.155], [9.77, 10.101, 18.025], [9.362, 3.519, 14.723], [4.0, 4.669, 15.503], [4.571, 9.171, 23.636], [4.573, 6.73, 23.702], [10.153, 1.932, 19.032], [6.32, 9.134, 21.683], [4.571, 3.917, 23.648], [9.823, 6.408, 21.877], [4.571, 1.475, 23.693], [9.823, 9.137, 21.681], [6.324, 7.88, 23.269], [4.115, 6.63, 18.351], [7.984, 7.975, 19.026], [2.823, 9.131, 21.682], [7.748, 2.501, 14.763], [0.675, 7.364, 16.52], [1.233, 9.913, 19.923], [3.49, 6.769, 13.667], [1.072, 5.291, 22.177], [9.823, 7.878, 23.264], [1.074, 3.917, 23.649], [1.072, 1.474, 23.695], [6.06, 5.386, 17.994], [2.823, 7.88, 23.27], [2.822, 1.158, 21.877], [9.75, 4.402, 17.598], [1.112, 0.635, 18.1], [9.823, 2.624, 23.277], [6.322, 2.624, 23.275], [3.052, 4.568, 12.193], [9.688, 3.87, 19.484], [8.072, 3.917, 23.651], [2.969, 4.854, 17.907], [2.821, 3.881, 21.694], [1.341, 9.352, 16.532], [3.089, 7.849, 19.356], [4.571, 0.042, 22.163], [1.068, 6.73, 23.699], [6.322, 1.158, 21.881], [0.244, 3.586, 16.086], [2.882, 3.807, 19.575], [8.072, 1.475, 23.697], [8.329, 1.079, 18.282], [1.043, 4.622, 20.019], [4.557, 10.267, 20.016], [6.368, 0.3, 18.209], [1.071, 9.17, 23.635], [6.363, 9.256, 19.521], [8.072, 0.044, 22.163], [7.718, 2.804, 19.078], [4.467, 5.282, 20.058], [6.322, 4.16, 19.547], [2.823, 2.624, 23.273], [5.493, 8.727, 10.715], [2.57, 9.012, 20.127], [3.687, 3.243, 10.224], [9.435, 5.424, 12.909], [8.108, 10.347, 20.058], [1.587, 3.176, 14.375], [4.092, 7.413, 15.257], [2.498, 1.923, 18.969], [5.47, 5.399, 14.753], [5.646, 6.794, 15.499], [2.848, 5.35, 16.373], [2.592, 1.821, 12.36], [5.56, 3.812, 10.747], [8.126, 1.493, 16.347], [1.038, 5.389, 13.387], [7.32, 6.881, 17.035], [5.58, 8.037, 18.125], [3.142, 6.936, 16.531], [0.928, 7.632, 14.422], [2.107, 8.518, 12.982]]}, "structure_after_r2SCAN": {"cell_angstrom": [10.5, 10.5, 29.0], "elements": "O O Si O Si O O O O O Si Si O O O O O O O Si O O Si O O O O O Si O O O O Si O Si O Si O O Si O O O Si O O O Si O Si Si Si Si Si O O O O O O O O O Si Si Si Si O Si O Si Hf O O O Hf Hf O O O O O O Hf Hf O O O O O O O O O O O O O O O Hf Hf O O Hf Hf O O Hf Hf O O O Hf O O Hf Hf Hf O Hf O O O O O Hf O O Hf Hf O Hf O O O O Hf Hf O O Hf Hf O Be Ce O O O Be O Be O Be O O O Ce Ce O O O Ce", "tags": "00010011011110000011101100110101000001010110010010111111110011111000000011221221212122212111122122222211211112222122112211212112221121111212111211111111111111111111", "positions_angstrom": [[3.497, 2.172, 6.396], [4.709, 10.22, 8.723], [0.591, 2.062, 8.758], [7.423, 2.562, 9.225], [2.102, 1.363, 6.406], [1.678, 7.81, 5.298], [1.186, 1.82, 10.279], [4.642, 2.199, 17.08], [9.574, 1.588, 8.414], [8.467, 0.762, 10.765], [6.873, 3.93, 9.816], [8.523, 5.752, 11.63], [5.342, 5.088, 13.287], [1.025, 2.388, 5.741], [9.637, 4.157, 6.489], [4.038, 8.484, 5.95], [7.383, 0.137, 8.365], [5.687, 0.768, 6.556], [4.256, 6.484, 11.17], [4.044, 5.584, 12.545], [9.563, 6.483, 10.623], [10.448, 8.305, 9.031], [4.809, 10.123, 10.326], [8.014, 4.458, 10.813], [1.365, 6.654, 7.679], [8.922, 6.267, 8.11], [7.848, 8.171, 9.699], [2.36, 7.659, 9.903], [2.509, 8.99, 6.056], [0.942, 9.962, 11.769], [2.26, 10.498, 5.531], [3.278, 10.502, 10.744], [4.19, 7.248, 8.327], [8.236, 1.189, 9.233], [9.948, 6.637, 5.764], [6.011, 10.142, 7.697], [7.526, 5.428, 6.069], [3.579, 6.567, 9.685], [5.747, 3.474, 6.471], [1.283, 6.64, 12.023], [4.978, 2.168, 7.011], [7.244, 6.775, 11.818], [1.972, 0.197, 14.596], [4.911, 2.234, 8.654], [9.001, 5.64, 6.618], [0.991, 5.097, 15.881], [5.216, 6.1, 6.431], [1.629, 1.094, 7.955], [2.37, 1.712, 14.074], [0.963, 3.523, 8.118], [2.406, 9.683, 15.85], [9.19, 7.32, 9.311], [1.856, 0.649, 11.284], [4.5, 2.967, 15.706], [6.983, 8.191, 11.09], [3.234, 5.033, 9.297], [5.998, 3.531, 15.261], [0.564, 1.52, 16.652], [6.573, 4.87, 8.524], [2.074, 9.091, 7.609], [7.446, 9.345, 12.133], [5.811, 0.671, 11.086], [7.358, 1.287, 13.163], [3.896, 1.952, 14.579], [7.274, 0.426, 11.834], [6.244, 4.941, 6.917], [4.938, 7.596, 6.959], [1.471, 7.997, 8.604], [6.199, 8.6, 7.231], [1.042, 6.544, 6.08], [1.518, 5.007, 5.796], [0.704, 3.779, 6.516], [9.498, 8.424, 19.534], [3.349, 8.656, 15.039], [6.024, 5.986, 21.939], [9.524, 3.462, 21.749], [4.211, 0.842, 18.523], [7.774, 4.87, 22.231], [7.77, 8.749, 23.684], [4.514, 2.405, 19.725], [6.024, 3.461, 21.747], [8.936, 6.89, 16.227], [2.524, 5.985, 21.94], [0.035, 7.147, 18.502], [4.273, 4.871, 22.231], [0.772, -0.377, 22.216], [7.777, 6.31, 23.751], [7.806, 4.72, 20.146], [9.523, 0.742, 21.931], [2.948, -0.085, 17.185], [9.477, 9.757, 18.05], [9.104, 3.334, 14.787], [3.728, 4.379, 15.542], [4.271, 8.75, 23.688], [4.274, 6.31, 23.754], [9.856, 1.559, 19.086], [6.021, 8.713, 21.735], [4.272, 3.496, 23.7], [9.524, 5.988, 21.929], [4.272, 1.054, 23.745], [9.524, 8.716, 21.733], [6.024, 7.46, 23.321], [3.833, 6.265, 18.4], [7.701, 7.614, 19.034], [2.524, 8.711, 21.734], [7.521, 2.289, 14.839], [0.396, 7.07, 16.542], [0.93, 9.523, 19.962], [3.258, 6.497, 13.708], [0.773, 4.87, 22.23], [9.524, 7.458, 23.316], [0.774, 3.497, 23.702], [0.773, 1.054, 23.747], [5.795, 5.03, 18.034], [2.524, 7.459, 23.322], [2.523, 0.737, 21.929], [9.513, 4.055, 17.667], [0.812, 0.322, 18.149], [9.524, 2.204, 23.329], [6.023, 2.203, 23.327], [2.983, 4.392, 12.121], [9.393, 3.496, 19.541], [7.772, 3.496, 23.703], [2.662, 4.493, 17.932], [2.522, 3.461, 21.746], [1.049, 9.059, 16.524], [2.799, 7.473, 19.403], [4.272, -0.379, 22.215], [0.769, 6.309, 23.751], [6.023, 0.738, 21.933], [0.001, 3.298, 16.136], [2.592, 3.45, 19.621], [7.773, 1.054, 23.749], [8.022, 0.72, 18.306], [0.75, 4.238, 20.076], [4.293, 9.914, 20.062], [6.086, -0.081, 18.231], [0.772, 8.749, 23.687], [6.067, 8.894, 19.574], [7.773, -0.376, 22.216], [7.425, 2.446, 19.091], [4.171, 4.911, 20.094], [6.034, 3.796, 19.589], [2.523, 2.203, 23.325], [5.446, 8.665, 10.702], [2.23, 8.596, 20.19], [3.675, 3.2, 10.212], [9.359, 5.32, 12.919], [7.817, 9.963, 20.097], [1.363, 2.909, 14.436], [3.814, 7.121, 15.32], [2.219, 1.564, 19.032], [5.201, 5.121, 14.814], [5.353, 6.506, 15.584], [2.562, 5.046, 16.421], [2.426, 1.628, 12.441], [5.544, 3.808, 10.733], [7.881, 1.218, 16.378], [0.949, 5.181, 13.426], [7.048, 6.561, 17.082], [5.291, 7.67, 18.195], [2.856, 6.628, 16.578], [0.728, 7.312, 14.414], [1.879, 8.323, 12.995]]}, "run_times": ["melt and quench of 2 cells with the learned potential PET-MAD, 64 runs (164 atoms): 2,115 to 5,025 s each on 4 vCPUs (AMD EPYC, Intel Xeon).", "r²SCAN relaxation, 128 runs (164 atoms): 393 to 2,494 s each on 16 vCPUs (AMD EPYC, Intel Xeon).", "HSE06 single point, 4 runs (164 atoms): 397 to 763 s each on 16 vCPUs (AMD EPYC)."]}